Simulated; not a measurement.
{"formula": "SrCaAu2Ge2", "space_group": "P-3m1", "property": "relaxed structure and formation energy", "method": {"name": "r²SCAN", "program": "our DFT code", "known_error": "On alloys and other crystals with few anions or none in our tests, it missed measured formation enthalpies by 0.05 eV per atom and volumes by 1.5% on average. Its competing phases and elements may have used any of our builds. Put on one zero, their energies agreed within 0.13 meV per atom in nine of ten, but about one magnetic run in fifty ended in another state."}, "notes": ["The values with spin–orbit coupling rest on a further run, with no atom moved and the spins started along c. All the others leave it out. In our tests on six compounds, our DFT code and VASP differed by 0.01 eV per atom on average in the coupling's effect on the formation energy.", "The hull is built from a list of measured and predicted phases of these elements, in the same method. Most of those were relaxed by a learned potential and then loosely by DFT, which in a few left the potential's cell as it was.", "In our tests the cohesive energies of 22 transition metals missed by 0.4 eV per atom on average, and a compound carries its elements' errors in proportion.", "The states at the Fermi level are averaged over about 0.1 eV.", "The formation energy is relative to fcc Sr (ferromagnetic in r²SCAN, unlike the real metal; the moments lower that metal by about 8 meV per Sr atom), fcc Ca, fcc Au and diamond Ge.", "r²SCAN can give a metal moments that are too large, or that the real one lacks, and can choose the wrong order."], "caution": "Some of these results are doubtful; see the notes after them.", "values": {"formation_energy_eV_per_atom": -0.73, "energy_above_hull_meV_per_atom": 41, "cohesive_energy_eV_per_atom": 3.81, "band_gap_eV": 0.0, "states_at_fermi_level_per_eV_per_atom": 0.33, "unenhanced_sommerfeld_coefficient_mJ_per_K2_per_mol_of_atoms": 0.79, "density_g_per_cm3": 7.77, "volume_Å3_per_atom": 23.76, "magnetic_order": "ferromagnetic", "kind_of_order_is_decided_in_this_method": false, "net_moment_μB_per_formula_unit": 0.95, "formation_energy_with_spin_orbit_eV_per_atom": -0.749, "band_gap_with_spin_orbit_eV": 0.0, "states_at_fermi_level_with_spin_orbit_per_eV_per_atom": 0.37, "dimensions_of_bonding": 3, "is_polar": false, "nearest_neighbours_Å": {"Au–Ge": 2.55, "Ca–Au": 3.21, "Sr–Ge": 3.38}, "neighbours": {"Sr": "6 Ge at 3.38 Å and 6 Au at 3.41 Å", "Ca": "6 Au at 3.21 Å and 6 Ge at 3.24 Å", "Au": "3 Ge at 2.55 Å, 3 Ca at 3.21 Å and 3 Sr at 3.41 Å", "Ge": "3 Au at 2.55 Å, 3 Ca at 3.24 Å and 3 Sr at 3.38 Å"}, "lowest_mixture_of_other_formulas": [{"formula": "CaAuGe", "space_group": "Pnma", "share_of_atoms": 0.5, "formation_energy_eV_per_atom": -0.788, "structure_is_from": "the Materials Project"}, {"formula": "SrAuGe", "space_group": "Imm2", "share_of_atoms": 0.5, "formation_energy_eV_per_atom": -0.752, "structure_is_from": "our own calculations"}], "energy_above_that_mixture_meV_per_atom": 41}, "structure": {"cell": {"a": 4.419, "c": 8.432}, "sites": [["Sr", "1a", 0, 0, 0], ["Ca", "1b", 0, 0, 0.5], ["Au", "2d", "1/3", "2/3", 0.2685], ["Ge", "2d", "1/3", "2/3", 0.737]], "relaxed_in": "r²SCAN", "before_relaxation": {"source": "a calculated one from the Alexandria database", "space_group": "P-3m1", "cell": {"a": 4.626, "c": 7.53}, "sites": [["Sr", "1a", 0, 0, 0], ["Ca", "1b", 0, 0, 0.5], ["Au", "2d", "1/3", "2/3", 0.2883], ["Ge", "2d", "1/3", "2/3", 0.7166]]}}, "notes_on_the_results": {"notes": ["DFT reaches this structure both by itself and after a learned potential has taken the relaxation's first steps. No distortion of lower symmetry was looked for, except any that an order of spins or orbitals brings, so the crystal may be unstable against one.", "A rougher run with slight opposed spins ended close enough in energy to parallel spins that those may not be the lowest, so the kind of order isn't decided.", "Another structure of this formula, one from our own calculations in space group P-6m2, lies 38 meV per atom below the crystal. That structure has a formation energy of −0.768 eV per atom and 22.5 Å³ per atom, and is listed with 6 atoms in its primitive cell. On its own mesh of k-points, that structure's gap is zero in r²SCAN."]}, "run_times": {"relaxation_and_ground_state": ["The learned potential PET-MAD, first guess at the structure, which DFT may not use (6 atoms): 21 s on 4 vCPUs (AMD EPYC).", "Our DFT code, r²SCAN single point, 11 runs: from 7 s (6 atoms, 243 k-points, light settings) to 28 s (6 atoms, 726 k-points, spin-polarised) on 4 vCPUs (AMD EPYC), summing to 2.8 min.", "Our DFT code, r²SCAN single point, 2 runs (12 atoms, 144 k-points, spin-polarised, light settings): 18 to 19 s each on 16 vCPUs (AMD EPYC).", "Our DFT code, r²SCAN relaxation, 2 runs (6 atoms): 10 s (375 k-points, spin-polarised, 5 steps) and 13 s (726 k-points, 8 steps) on 16 vCPUs (AMD EPYC).", "Our DFT code, r²SCAN relaxation, 4 runs (6 atoms): from 13 s (144 k-points, 5 steps) to 35 s (320 k-points, 14 steps) on 4 vCPUs (AMD EPYC), summing to 86 s.", "Our DFT code, r²SCAN single point with band energies (6 atoms, 726 k-points, bands at 208 k-points, spin-polarised): 16 s on 16 vCPUs (AMD EPYC).", "Our DFT code, r²SCAN single point with density of states (6 atoms, 196 k-points, 1,568-point k-mesh for the density of states, spin-polarised): 8 s on 16 vCPUs (AMD EPYC).", "Our DFT code, r²SCAN+SOC single point with density of states (6 atoms, 196 k-points, 1,568-point k-mesh for the density of states): 22 s on 16 vCPUs (AMD EPYC).", "Together these used 47 vCPU-minutes."]}}